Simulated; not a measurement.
{"formula": "Ba4CaMn2O9", "space_group": "P321", "property": "altermagnetism and spin splitting", "method": {"name": "r²SCAN+U (U = 1.7 eV on Mn)", "program": "dft", "known_error": "Its classing of a given order agreed with a second analysis for all 137 antiferromagnets in our tests, and r²SCAN overstated the largest splitting by 40% in the one metal that we set against photoemission (Yang et al., arXiv:2405.12575)."}, "notes": ["The remaining notes are on the crystal's structure and ground state.", "In our tests on oxides, the gap in r²SCAN with a U missed measured ones by 0.5 eV on average, and was about as often too wide as too narrow.", "r²SCAN+U can choose the wrong magnetic order, or give one to a crystal that really has none."], "structure": {"cell": {"a": 10.131, "c": 8.201}, "sites": [["Ba", "3e", 0.3583, 0, 0], ["Ba", "3f", 0.3259, 0, 0.5], ["Ba", "6g", 0.0277, 0.6896, 0.7427], ["Ca", "1a", 0, 0, 0], ["Ca", "2d", "1/3", "2/3", 0.2468], ["Mn", "2c", 0, 0, 0.3427], ["Mn", "2d", "1/3", "2/3", 0.586], ["Mn", "2d", "1/3", "2/3", 0.9041], ["O", "3f", 0.8566, 0, 0.5], ["O", "6g", 0.0066, 0.1593, 0.2116], ["O", "6g", 0.181, 0.5261, 0.7457], ["O", "6g", 0.1855, 0.6793, 0.0355], ["O", "6g", 0.1851, 0.6761, 0.4568]], "relaxed_in": "r²SCAN+U (U = 1.7 eV on Mn)", "starting_structure": "a guess, made by putting other elements into another crystal's structure, and relaxing or resizing it with learned potentials"}, "values": {"is_altermagnet": true, "largest_spin_moment_within_a_sphere_μB": 2.6, "wave_type": "g", "mean_splitting_in_the_top_1_eV_of_filled_states_eV": 0.006, "mean_splitting_in_the_bottom_1_eV_of_empty_states_eV": 0.004, "largest_splitting_in_those_filled_states_eV": 0.059, "is_clearly_below_other_sorts_of_order": true, "best_other_order_less_best_altermagnet_meV_per_magnetic_atom": 0.5}, "ground_state": {"method": "r²SCAN+U", "program": "dft", "energy_above_hull_meV_per_atom": 0, "magnetic_order": "antiferromagnetic"}, "notes_on_the_results": {"notes": ["In the calculated order, spins are opposed in all of the Mn1–Mn1 pairs at 2.58 Å and in all of the Mn2–Mn3 pairs at 2.61 Å. An element's sites are numbered as they come in the structure. The real crystal's pattern can be another.", "It is an altermagnet, of g-wave type. No translation or inversion takes one spin's atoms to the other's, but a twofold rotation does. So the two spins' bands are split, with a sign that changes across four surfaces through Γ. Of the orders that were searched, the best that isn't an altermagnet lies 0.5 meV per Mn higher. That compares the best order of each sort on the structure and k-points of the search's rougher runs, and so leaves out what each gains by relaxing. The two oppose about the same shares of the near pairs of spins, so a list of orders by those shares may show them as one. An order that alternates from cell to cell is no altermagnet. For each of the 3 distinct ways to double the cell, the one that is most like this order was also run, with no atom moved from this order's own relaxed structure. The lowest of those, which alternates across the (100) planes, lies 0.5 meV per Mn higher. The energy that is given for the best other order counts the lowest of the doubled cells too.", "The splittings leave out spin–orbit coupling, and are between each band and the same band of the other spin at its k-point. A mean splitting is over a mesh of 251 k-points that is skewed to keep off the planes where symmetry allows no splitting. The largest splitting found in the top 1 eV of the filled states is 0.059 eV, between −0.92 and −0.87 eV from the valence top, at a point near k = (0.32, 0.3, 0.28). Bands are paired in order of energy, which understates a splitting where they cross. Here k is in the reciprocal axes of the conventional cell."]}, "run_times": {"this_property": ["r²SCAN+U single point with band energies (48 atoms, 80 k-points, bands at 125 k-points, spin-polarised): 3.2 min on 16 vCPUs (AMD EPYC).", "r²SCAN+U single point, 4 runs (spin-polarised): from 51 s (48 atoms, 48 k-points) to 1.9 min (96 atoms, 24 k-points) on 16 vCPUs (AMD EPYC), summing to 5.1 min.", "Together these used 2.2 vCPU-hours."]}}